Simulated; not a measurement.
{"series": "Guests put into the same voids of amorphous W₃₆Si₁₄N₅₀, in which only the guest changes", "guest": "K", "host": "amorphous W₃₆Si₁₄N₅₀", "what": "One extra K atom, put in turn into each cell's roomiest void and the roomiest that lies 4.5 Å or more from that, and the lowest way that was found out of the place in which it comes to rest. That can be the site of a host atom, which it has pushed away. These are single hops, often uphill or with neighbours moving too, and not a path across the film.", "method": "Plane-wave PAW DFT in our DFT code, in neutral cells at the host's own lattice, with a Gaussian smearing of 0.1 eV and no vibrational terms. r²SCAN relaxed the atoms to about 0.025 eV/Å, and ran climbing-image elastic bands to 0.06, at the one k-point (¼, ¼, ¼) and without the program's default test that a top has only one unstable direction. Its energies are single points with a search for lower electronic states, on a shifted 2×2×2 mesh, with a smooth cutoff centred on 510 eV, and are extrapolated to no smearing. PBEsol and RPBE have the same structures, scaled to the host's volume in that functional, with no relaxation or search of their own, so a very low barrier can come out negative. They start from r²SCAN's state, or for a foreign guest from V to Ni afresh, with a moment on it.", "search": "The learned potential PET-MAD-S 1.6 let the guest fall, up to six times, to any lower state that it found within 2 Å or behind a barrier under 0.3 eV. It then pulled it in up to 16 directions until it rested in a well 2 Å or more away, and relaxed up to six of those paths. r²SCAN ran up to four of the lowest. From r²SCAN's start, another learned potential then made bands to up to 32 points around the guest, and r²SCAN ran up to three of the lowest. Where r²SCAN met a lower start, both searches proposed again from there, for up to six rounds in all. r²SCAN's lowest band from the last start that moves the guest 1.8 Å or more is given, with any that ends in a well preferred.", "definitions": "The solution energy is the cell's with the guest, less the host's and that of an atom of the guest's element. Where the host relaxed to a lower state once the guest was taken out, that state is the reference (host_settled_by_eV). The barrier is the path's top over its start, and the top over the element is the sum of those two. Any settling of the glass along the path counts in its top and end. An element's reference is its crystal, relaxed in each functional: body-centred cubic K. A rate is (kT/h) exp(−barrier/kT), with that prefactor assumed, for a guest that is already at the start. It ignores the hop back, and so is no rate of diffusion. Neighbours lie within 0.45 Å of the sum of the two covalent radii. Charges and volumes are Bader's, and are null where the program warned of unstable basins at or beside the guest, and for Be, whose charges proved erratic. Moments are Hirshfeld's, and in a host that is otherwise no magnet a small one on the cell alone may be an artefact. atoms_near lists those within 3.6 Å of the guest, by their x, y and z from it in Å. band is at the one k-point, and gives each image's distance of the guest from its start in Å, and its energy in eV. Of the other bands, an unfinished one was usually stopped as too high, so its top is no saddle, and one to no well ends under 0.05 eV below its top. band's_warnings are the program's own codes. estimated_change_at_a_relaxed_volume_eV comes from the pressures and the bulk modulus, and isn't included in any value.", "lab_check": "This missed its check. It rests on three loose measurements of Cu's activation energy, with a mark of 25% on average. The last probably includes the energy of solution, and our mean top over the element is 58% under it. We found no value that we could use for amorphous Ta–N, Ta–Si–N, Ti–Si–N, W–N or a carbide. In 32 scored cases in metallic glasses the same barrier was on average 53% off, and too low in all. So these single hops' barriers and rates shouldn't be taken for those of long-range diffusion. No solution energy was checked.", "known_errors": "Sites differ, so in nitrides and carbides a case's mean solution energy has a standard error of about 0.24 eV (34% of its typical size), and its mean barrier one of 0.23 eV (18%). In other hosts those are 0.16 eV (26%) and 0.18 eV (16%). A missed path leaves a barrier too high, and a missed site leaves a solution energy too high and usually its barrier too low. A settling of the glass that no run exposed counts as binding, and leaves a solution energy too low. The later rounds of the search lowered the first round's top by over 0.1 eV in 161 of 791 voids. In 5% of hops the motion across the top is chiefly the host's, so the barrier of the guest's own step may differ. In 15 cases, a search twice as hard from another seed moved 90 solution energies by a mean of 0.24 eV (31% of their mean size): 22 down and 14 up by over 0.1 eV, and at worst by 2.0. It moved 88 barriers by a mean of 0.29 eV (22% of their mean size): 22 down and 24 up by over 0.1 eV, and at worst by 2.5. It moved those 15 cases' mean barriers by a mean of 0.16 eV (12% of their mean size). Going from the one k-point to the mesh moved 1309 barriers of voids and vacancies by a mean of 0.05 eV (5% of their mean size), and a 3×3×3 mesh then moved 16 voids' barriers by a mean of 0.02 eV (1% of their mean size). VASP's r²SCAN, on the same structures, differed from 23 barriers by a mean of 0.005 eV (0.5% of their mean size). The test of a top's order left 13 voids' barriers unchanged, 12 of them in metallic glasses. Three more, in trial cells of nitrides, gave no comparison, as the repeat found a lower start. No larger cell was tried.", "the_host": {"cells": "3 periodic cells with no surface, chosen from four or five for a low energy and no strong Bragg peak, though so small a cell can be partly ordered or demixed. Learned potentials quenched them from the melt (NEP89, under 1 GPa, at about 100 K/ps; PET-MAD-S 1.6 at about 200 K/ps), with springs to keep hot anions from pairing. The learned PET-MAD-S 1.6 annealed each briefly and kept whichever of 410 or more local disturbances, swaps of unlike atoms among them, lowered it, and r²SCAN relaxed it to about zero stress. Such a glass can still settle further, and a deposited film can be more porous, less pure or crystalline.", "atoms_in_a_cell": {"N": 56, "Si": 16, "W": 40}, "in_r²SCAN_without_spin": {"density_g_cm3": 10.64, "one_cell's_rough_bulk_modulus_GPa": 210, "states_at_the_Fermi_level_per_eV_and_atom": 0.23}}, "over_the_voids": {"solution_energy_eV": {"count": 6, "mean": {"r²SCAN": -0.24, "PBEsol": -0.25, "RPBE": 0.37}, "r²SCAN's_range": [-1.38], "r²SCAN's_standard_error": 0.41, "methods'_agreement_beyond_0.05_eV": {"on_each_member's_sign": {"agree": 4, "disagree": 2}, "on_each_pair's_order": {"agree": 15, "disagree": 0}}}, "barrier_eV": {"count": 5, "mean": {"r²SCAN": 2.67, "PBEsol": 2.49, "RPBE": 2.43}, "r²SCAN's_range": [1.36, 4.29], "r²SCAN's_standard_error": 0.59, "methods'_agreement_beyond_0.05_eV": {"on_each_member's_sign": {"agree": 5, "disagree": 0}, "on_each_pair's_order": {"agree": 9, "disagree": 0, "too_close_to_tell": 1}}}, "top_over_the_element_eV": {"count": 5, "mean": {"r²SCAN": 2.62, "PBEsol": 2.42, "RPBE": 2.96}, "r²SCAN's_range": [1.19, 3.86], "r²SCAN's_standard_error": 0.47, "methods'_agreement_beyond_0.05_eV": {"on_each_member's_sign": {"agree": 5, "disagree": 0}, "on_each_pair's_order": {"agree": 9, "disagree": 1}}}}, "voids": [{"cell": 1, "solution_energy_eV": {"r²SCAN": -1.38, "PBEsol": -1.27, "RPBE": -0.65}, "barrier_eV": {"r²SCAN": 4.29, "PBEsol": 4.05, "RPBE": 3.96}, "top_over_the_element_eV": {"r²SCAN": 2.91, "PBEsol": 2.78, "RPBE": 3.32}, "end_over_start_eV": {"r²SCAN": 2.83, "PBEsol": 2.61, "RPBE": 2.66}, "log10_of_the_hop's_rate_per_s": {"100 °C": {"r²SCAN": -45.0, "PBEsol": -41.8, "RPBE": -40.6, "spread": 4.4}, "400 °C": {"r²SCAN": -19.0, "PBEsol": -17.2, "RPBE": -16.5, "spread": 2.5}}, "in_r²SCAN": {"start's_distance_from_the_void_Å": 1.3, "at_the_start": {"neighbours": {"N": {"count": 7, "shortest_Å": 2.47, "mean_Å": 2.85}, "Si": {"count": 2, "shortest_Å": 3.18, "mean_Å": 3.18}, "W": {"count": 6, "shortest_Å": 3.35, "mean_Å": 3.62}}, "charge_e": 0.82, "volume_Å³": 17.9, "moment_μB": 0.0, "atoms_near": "N -0.70 2.35 0.28; N -1.05 -1.87 -1.32; N 2.75 0.08 0.60; N 0.27 -1.69 2.48; N 1.84 -1.63 -1.78; N 1.11 0.98 2.67; N -1.43 0.68 2.63; Si -0.03 -0.18 3.17; Si 0.25 -2.13 -2.36; W 2.98 -1.52 -0.25; N -1.23 1.45 -2.81; W -0.44 2.50 2.30"}, "host_atoms_displaced_over_1_Å_at_the_start": {}, "rise_in_the_cell's_pressure_on_insertion_GPa": 0.86, "estimated_change_at_a_relaxed_volume_eV": {"solution_energy": -0.01, "barrier": -0.14}, "at_the_top": {"neighbours": {"N": {"count": 5, "shortest_Å": 2.28, "mean_Å": 2.62}, "Si": {"count": 2, "shortest_Å": 2.67, "mean_Å": 2.89}, "W": {"count": 5, "shortest_Å": 2.54, "mean_Å": 3.18}}, "charge_e": 0.69, "volume_Å³": 14.9, "moment_μB": 0.0, "cell's_moment_μB": 0.4}, "moving_most_across_the_top": "the guest", "at_the_end": {"neighbours": {"N": {"count": 8, "shortest_Å": 2.37, "mean_Å": 2.78}, "Si": {"count": 4, "shortest_Å": 2.91, "mean_Å": 3.15}, "W": {"count": 9, "shortest_Å": 2.86, "mean_Å": 3.42}}, "charge_e": 0.67, "volume_Å³": 13.6, "moment_μB": 0.0}, "jump_Å": 4.59, "neighbours_left_behind": 13, "other_atoms_that_moved_over_1_Å": [], "band": [[0.0, 0.0], [0.6, 0.13], [1.2, 0.64], [1.8, 1.86], [2.5, 3.72], [3.2, 4.37], [3.7, 4.01], [4.2, 3.29], [4.6, 2.98], [4.6, 2.87]], "other_bands'_tops_eV": ["4.00 (to no well)"], "moved_with_spin": false, "rise_in_the_cell's_pressure_from_start_to_top_GPa": 1.98}}, {"cell": 1, "solution_energy_eV": {"r²SCAN": 0.61, "PBEsol": 0.61, "RPBE": 1.2}, "barrier_eV": {"r²SCAN": 1.36, "PBEsol": 1.12, "RPBE": 1.04}, "top_over_the_element_eV": {"r²SCAN": 1.97, "PBEsol": 1.73, "RPBE": 2.24}, "end_over_start_eV": {"r²SCAN": 1.09, "PBEsol": 0.83, "RPBE": 0.98}, "log10_of_the_hop's_rate_per_s": {"100 °C": {"r²SCAN": -5.5, "PBEsol": -2.2, "RPBE": -1.2, "spread": 4.3}, "400 °C": {"r²SCAN": 3.0, "PBEsol": 4.8, "RPBE": 5.4, "spread": 2.4}}, "in_r²SCAN": {"start's_distance_from_the_void_Å": 0.6, "at_the_start": {"neighbours": {"N": {"count": 6, "shortest_Å": 2.48, "mean_Å": 2.67}, "Si": {"count": 5, "shortest_Å": 2.99, "mean_Å": 3.13}, "W": {"count": 4, "shortest_Å": 2.94, "mean_Å": 3.37}}, "charge_e": 0.74, "volume_Å³": 14.9, "moment_μB": 0.0, "atoms_near": "N 2.13 0.53 -1.16; N -1.13 -2.04 -1.13; N -1.78 1.81 0.54; N 1.57 -1.35 1.61; N 1.18 1.70 1.71; W -0.73 1.89 2.14; Si 1.73 -0.54 -2.38; Si -2.31 -0.89 -1.68; N 1.72 -2.01 -1.46; Si -1.37 -2.66 0.56; W 3.09 -0.96 0.24; N -0.43 2.47 -2.10; Si 0.39 -3.01 -1.24; N -3.27 -0.45 -0.31; Si -1.56 2.83 -0.87; N -2.03 0.28 -2.86; N 0.47 -0.06 -3.49; W 1.14 -0.04 3.37"}, "host_atoms_displaced_over_1_Å_at_the_start": {}, "rise_in_the_cell's_pressure_on_insertion_GPa": 2.37, "estimated_change_at_a_relaxed_volume_eV": {"solution_energy": -0.11, "barrier": -0.06}, "at_the_top": {"neighbours": {"N": {"count": 6, "shortest_Å": 2.35, "mean_Å": 2.62}, "Si": {"count": 5, "shortest_Å": 2.67, "mean_Å": 2.93}, "W": {"count": 5, "shortest_Å": 2.94, "mean_Å": 3.67}}, "charge_e": 0.72, "volume_Å³": 14.6, "moment_μB": 0.0, "cell's_moment_μB": 0.3, "atoms_near": "N 1.78 -1.39 -0.67; N -1.38 0.90 -1.72; N 0.67 -0.21 2.37; N -2.39 -0.01 1.02; Si -2.39 1.15 -0.34; N 2.48 1.12 0.09; Si 2.39 0.07 -1.34; Si 2.31 0.33 1.67; W -1.31 0.00 2.63; Si -1.45 -0.43 -2.78; N -1.70 2.67 0.17; Si 1.14 -2.39 -1.85; N 0.71 2.73 1.71; N -0.16 -1.81 -2.90; N 0.93 3.02 -1.49; N -1.39 -3.28 0.03"}, "moving_most_across_the_top": "the guest", "at_the_end": {"neighbours": {"N": {"count": 8, "shortest_Å": 2.39, "mean_Å": 2.61}, "Si": {"count": 5, "shortest_Å": 2.61, "mean_Å": 2.97}, "W": {"count": 4, "shortest_Å": 2.97, "mean_Å": 3.28}}, "charge_e": 0.7, "volume_Å³": 13.2, "moment_μB": 0.0}, "jump_Å": 2.71, "neighbours_left_behind": 10, "other_atoms_that_moved_over_1_Å": [], "band": [[0.0, 0.0], [0.3, 0.2], [0.4, 0.21], [0.5, 0.14], [1.2, 0.68], [2.0, 1.24], [2.7, 1.0], [2.7, 1.0]], "other_bands'_tops_eV": ["1.24", "1.24", "3.12 (unfinished)"], "moved_with_spin": false, "rise_in_the_cell's_pressure_from_start_to_top_GPa": 0.61}}, {"cell": 2, "doubts": ["Some of these results are doubtful; see the notes after them."], "solution_energy_eV": {"r²SCAN": -0.2, "PBEsol": -0.27, "RPBE": 0.39}, "barrier_eV": {"r²SCAN": 1.4, "PBEsol": 1.35, "RPBE": 1.43}, "top_over_the_element_eV": {"r²SCAN": 1.19, "PBEsol": 1.08, "RPBE": 1.82}, "end_over_start_eV": {"r²SCAN": 1.27, "PBEsol": 1.21, "RPBE": 1.38}, "log10_of_the_hop's_rate_per_s": {"100 °C": {"r²SCAN": -6.0, "PBEsol": -5.3, "RPBE": -6.4, "spread": 1.1}, "400 °C": {"r²SCAN": 2.7, "PBEsol": 3.1, "RPBE": 2.5, "spread": 0.6}}, "host_settled_by_eV": {"r²SCAN": 0.43}, "in_r²SCAN": {"start's_distance_from_the_void_Å": 0.3, "at_the_start": {"neighbours": {"N": {"count": 7, "shortest_Å": 2.39, "mean_Å": 2.78}, "Si": {"count": 4, "shortest_Å": 3.02, "mean_Å": 3.18}, "W": {"count": 7, "shortest_Å": 3.04, "mean_Å": 3.48}}, "charge_e": null, "moment_μB": 0.0, "atoms_near": "N -0.73 2.27 -0.01; N 1.36 -0.42 -2.16; N 0.32 -2.63 -0.41; N 0.43 -0.76 2.69; N -1.98 -1.41 1.45; Si -2.36 1.87 -0.21; W -0.02 -2.52 1.71; N -1.44 -1.70 -2.10; Si 1.45 -2.12 -1.69; N -2.72 0.63 -1.30; W -1.80 -2.55 -0.24; Si 0.23 2.95 -1.24; N 1.91 2.47 -1.03; W 2.48 -0.67 2.08; N 1.03 2.48 2.03; W 2.55 2.05 0.86; Si -2.17 -0.25 -2.63; N -2.79 1.48 1.45; N 3.48 0.30 0.67"}, "host_atoms_displaced_over_1_Å_at_the_start": {}, "rise_in_the_cell's_pressure_on_insertion_GPa": 1.61, "estimated_change_at_a_relaxed_volume_eV": {"solution_energy": -0.14, "barrier": 0.01}, "at_the_top": {"neighbours": {"N": {"count": 5, "shortest_Å": 2.34, "mean_Å": 2.49}, "Si": {"count": 3, "shortest_Å": 2.83, "mean_Å": 3.07}, "W": {"count": 7, "shortest_Å": 2.79, "mean_Å": 3.35}}, "charge_e": 0.7, "volume_Å³": 14.9, "moment_μB": 0.0, "atoms_near": "N -0.12 1.68 -1.64; N -1.49 -1.94 -0.18; N -2.31 0.95 -0.23; N 1.43 -1.55 1.41; N 1.59 1.93 0.76; W 2.03 0.33 1.88; Si -2.73 -0.68 0.33; Si -1.78 1.34 -1.87; W 0.63 -3.04 0.06; W 0.38 3.30 -0.22; W 3.13 -1.35 0.12; W 2.97 1.56 -0.66; Si 0.47 -1.93 2.83; N 0.56 -0.23 3.47"}, "moving_most_across_the_top": "the guest", "at_the_end": {"neighbours": {"N": {"count": 7, "shortest_Å": 2.42, "mean_Å": 2.7}, "Si": {"count": 5, "shortest_Å": 2.67, "mean_Å": 3.12}, "W": {"count": 8, "shortest_Å": 2.68, "mean_Å": 3.51}}, "charge_e": 0.71, "volume_Å³": 14.0, "moment_μB": 0.0}, "jump_Å": 2.75, "neighbours_left_behind": 9, "other_atoms_that_moved_over_1_Å": [], "band": [[0.0, 0.0], [0.1, 0.11], [0.6, 0.56], [1.2, 1.18], [1.8, 1.42], [2.3, 1.34], [2.8, 1.27]], "other_bands'_tops_eV": ["1.46", "4.62", "3.69 (unfinished)", "4.87 (unfinished)"], "moved_with_spin": false, "rise_in_the_cell's_pressure_from_start_to_top_GPa": -0.12}, "notes_on_the_results": {"doubts": ["The host settled by 0.4 eV around this guest, so its cell is no longer quite the one that other guests met."]}}, {"cell": 2, "doubts": ["Some of these results are doubtful; see the notes after them."], "solution_energy_eV": {"PBEsol": 1.27, "RPBE": 1.46}, "barrier_eV": {"r²SCAN": 2.68, "PBEsol": 2.61, "RPBE": 2.42}, "top_over_the_element_eV": {"r²SCAN": 3.86, "PBEsol": 3.88, "RPBE": 3.88}, "end_over_start_eV": {"r²SCAN": 1.84, "PBEsol": 1.81, "RPBE": 1.92}, "log10_of_the_hop's_rate_per_s": {"100 °C": {"r²SCAN": -23.3, "PBEsol": -22.4, "RPBE": -19.8, "spread": 3.5}, "400 °C": {"r²SCAN": -6.9, "PBEsol": -6.4, "RPBE": -4.9, "spread": 2.0}}, "in_r²SCAN": {"start's_distance_from_the_void_Å": 1.9, "at_the_start": {"neighbours": {"N": {"count": 6, "shortest_Å": 2.49, "mean_Å": 2.7}, "Si": {"count": 2, "shortest_Å": 2.98, "mean_Å": 3.06}, "W": {"count": 9, "shortest_Å": 2.84, "mean_Å": 3.44}}, "charge_e": null, "moment_μB": 0.0, "atoms_near": "N 0.30 -1.12 -2.21; N 0.11 1.09 2.27; N 2.38 0.42 -1.02; N -2.02 0.74 -1.51; W 0.18 -0.91 2.68; N -1.89 -2.11 -0.83; N -0.17 -2.60 1.41; Si -0.13 2.95 -0.36; W -1.76 -0.93 -2.28; Si -0.52 -3.08 -0.24; W 2.24 -1.41 -1.81; W -2.95 1.43 0.52; W 2.52 2.18 -0.28; N -3.12 -0.43 1.13; N 1.14 -3.11 -0.98; W -1.41 2.37 2.16"}, "host_atoms_displaced_over_1_Å_at_the_start": {"N": 3}, "rise_in_the_cell's_pressure_on_insertion_GPa": 4.11, "estimated_change_at_a_relaxed_volume_eV": {"solution_energy": -0.31, "barrier": -0.36}, "at_the_top": {"neighbours": {"N": {"count": 6, "shortest_Å": 2.37, "mean_Å": 2.64}, "Si": {"count": 2, "shortest_Å": 2.54, "mean_Å": 2.84}, "W": {"count": 7, "shortest_Å": 2.89, "mean_Å": 3.2}}, "charge_e": null, "moment_μB": 0.0, "atoms_near": "N -0.10 -2.30 -0.56; N 0.42 0.32 -2.33; N 2.21 -0.75 0.70; N -2.39 -0.48 0.30; Si -0.68 1.90 1.55; W 2.20 1.08 1.54; N 2.44 1.76 -0.38; W -2.12 -2.10 -0.54; W 0.07 -1.64 -2.57; W -2.43 1.98 -0.21; Si -0.59 1.69 -2.58; N 0.03 2.81 -1.47; W 1.86 -2.58 -0.08; W 3.03 0.00 -1.18; N 2.19 -1.64 -1.87; N -2.23 1.55 -2.11"}, "moving_most_across_the_top": "N, 4.5 Å from the guest", "at_the_end": {"neighbours": {"N": {"count": 7, "shortest_Å": 2.46, "mean_Å": 2.66}, "Si": {"count": 3, "shortest_Å": 2.72, "mean_Å": 2.98}, "W": {"count": 7, "shortest_Å": 2.91, "mean_Å": 3.2}}, "charge_e": null, "moment_μB": 0.0}, "jump_Å": 2.64, "neighbours_left_behind": 9, "other_atoms_that_moved_over_1_Å": ["N 1.2", "N 1.0", "W 1.0"], "band": [[0.0, 0.0], [0.1, 0.18], [0.1, 0.39], [0.1, 0.24], [0.2, 0.45], [1.0, 1.59], [1.8, 2.4], [2.1, 2.62], [2.1, 2.35], [2.2, 2.45], [2.6, 1.84]], "other_bands'_tops_eV": ["3.40 (unfinished)", "3.86 (unfinished)"], "moved_with_spin": false, "rise_in_the_cell's_pressure_from_start_to_top_GPa": 1.83}, "notes_on_the_results": {"doubts": ["The motion across the top is chiefly that of other atoms, so the barrier of the hopping atom's own step may differ."]}}, {"cell": 3, "no_barrier": "The search confirmed no path to another well. That sets no bound on its barrier.", "solution_energy_eV": {"r²SCAN": -1.21, "PBEsol": -1.19, "RPBE": -0.47}, "host_settled_by_eV": {"r²SCAN": 0.08}, "in_r²SCAN": {"start's_distance_from_the_void_Å": 0.5, "at_the_start": {"neighbours": {"N": {"count": 9, "shortest_Å": 2.46, "mean_Å": 2.83}, "Si": {"count": 1, "shortest_Å": 2.89, "mean_Å": 2.89}, "W": {"count": 13, "shortest_Å": 3.25, "mean_Å": 3.7}}, "charge_e": 0.77, "volume_Å³": 15.0, "moment_μB": 0.0, "atoms_near": "N -1.84 0.31 -1.60; N 2.29 -0.46 1.02; N -0.52 2.63 -0.15; N -2.04 -0.14 1.82; N -0.62 -2.55 -0.84; Si 2.46 1.24 0.86; N 2.17 1.98 -0.68; N 1.91 -1.26 -1.97; N 0.56 0.99 -2.85; N 0.11 -1.88 2.57; N 1.44 2.24 1.83; W -0.17 -3.08 1.03; W -1.34 2.12 -2.15; W 2.90 -1.69 -0.42; W -2.26 -1.72 -1.86; W -3.30 -1.04 0.69; W -0.52 2.88 2.00"}, "host_atoms_displaced_over_1_Å_at_the_start": {}, "rise_in_the_cell's_pressure_on_insertion_GPa": 1.33, "estimated_change_at_a_relaxed_volume_eV": {"solution_energy": -0.04}}}, {"cell": 3, "doubts": ["Some of these results are doubtful; see the notes after them."], "solution_energy_eV": {"PBEsol": -0.66, "RPBE": 0.25}, "barrier_eV": {"r²SCAN": 3.62, "PBEsol": 3.31, "RPBE": 3.29}, "top_over_the_element_eV": {"r²SCAN": 3.17, "PBEsol": 2.66, "RPBE": 3.55}, "end_over_start_eV": {"r²SCAN": 3.56, "PBEsol": 3.28, "RPBE": 3.28}, "log10_of_the_hop's_rate_per_s": {"100 °C": {"r²SCAN": -36.0, "PBEsol": -31.9, "RPBE": -31.6, "spread": 4.4}, "400 °C": {"r²SCAN": -14.0, "PBEsol": -11.7, "RPBE": -11.5, "spread": 2.5}}, "host_settled_by_eV": {"r²SCAN": 0.85}, "in_r²SCAN": {"start's_distance_from_the_void_Å": 2.0, "at_the_start": {"neighbours": {"N": {"count": 8, "shortest_Å": 2.46, "mean_Å": 2.72}, "Si": {"count": 5, "shortest_Å": 2.81, "mean_Å": 3.17}, "W": {"count": 7, "shortest_Å": 3.3, "mean_Å": 3.61}}, "charge_e": 0.76, "volume_Å³": 14.8, "moment_μB": 0.0}, "host_atoms_displaced_over_1_Å_at_the_start": {"N": 1, "W": 1}, "rise_in_the_cell's_pressure_on_insertion_GPa": 0.96, "estimated_change_at_a_relaxed_volume_eV": {"solution_energy": -0.02, "barrier": -0.06}, "at_the_top": {"neighbours": {"N": {"count": 6, "shortest_Å": 2.36, "mean_Å": 2.73}, "Si": {"count": 2, "shortest_Å": 2.67, "mean_Å": 2.75}, "W": {"count": 8, "shortest_Å": 2.7, "mean_Å": 3.42}}, "charge_e": 0.68, "volume_Å³": 14.6, "moment_μB": 0.0, "atoms_near": "N 2.23 -0.46 0.62; N -0.95 0.86 -2.22; N 0.04 -1.50 2.13; Si -1.65 -1.16 1.75; W 0.92 1.56 -2.00; N -1.60 0.59 2.12; Si 1.63 -0.84 2.15; W -2.61 -0.07 -1.31; N 0.80 -1.03 -2.67; N 0.77 2.76 1.30; W -0.97 -1.88 -2.77; W 3.41 0.79 0.09; N -0.74 -3.28 -1.04; N 1.51 0.56 3.21"}, "moving_most_across_the_top": "the guest", "at_the_end": {"neighbours": {"N": {"count": 5, "shortest_Å": 2.43, "mean_Å": 2.57}, "Si": {"count": 2, "shortest_Å": 2.67, "mean_Å": 2.74}, "W": {"count": 9, "shortest_Å": 2.7, "mean_Å": 3.43}}, "charge_e": 0.67, "volume_Å³": 14.0, "moment_μB": 0.0}, "jump_Å": 2.72, "neighbours_left_behind": 13, "other_atoms_that_moved_over_1_Å": ["N 1.0"], "band": [[0.0, 0.0], [0.0, 0.3], [0.1, 0.62], [0.1, 1.1], [0.1, 1.13], [0.4, 1.72], [0.9, 2.5], [1.6, 3.35], [2.2, 3.61], [2.7, 3.55]], "other_bands'_tops_eV": ["3.89", "4.39", "7.36 (unfinished)"], "proposed_paths_that_gave_no_band": 1, "moved_with_spin": false, "rise_in_the_cell's_pressure_from_start_to_top_GPa": 1.05}, "notes_on_the_results": {"doubts": ["The host settled by 0.8 eV around this guest, so its cell is no longer quite the one that other guests met."]}}], "run_times": ["a search for paths on the learned potential PET-MAD-S 1.6 (113 atoms): 6,250 s on 16 vCPUs (AMD EPYC).", "r²SCAN relaxations and elastic bands in our DFT code, for a guest in a void, 13 runs (113 atoms): 17 to 179 s each on one H100.", "searches for saddles and their ends with a learned potential, and not DFT, 6 runs (113 atoms): 14 to 59 s each on one shared H100.", "searches for lower electronic states, and single points in r²SCAN, PBEsol and RPBE, in our DFT code, 10 runs (112 to 113 atoms): 31 to 111 s each on one H100.", "a search for paths on the learned potential PET-MAD-S 1.6, 4 runs (113 atoms): 1,078 to 3,078 s each on 4 vCPUs (AMD EPYC).", "r²SCAN relaxation of an element's crystal in our DFT code (1 atoms): 8 s on 8 vCPUs (AMD EPYC).", "PBEsol relaxation of an element's crystal in our DFT code (1 atoms): 7 s on 8 vCPUs (AMD EPYC).", "RPBE relaxation of an element's crystal in our DFT code (1 atoms): 8 s on 8 vCPUs (AMD EPYC).", "searches for lower electronic states, and single points in r²SCAN, PBEsol and RPBE, in our DFT code, 2 runs (112 atoms): 36 to 47 s each on one H200."]}